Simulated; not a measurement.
{"formula": "K2CeBr2Cl4", "space_group": "C2/m", "property": "effective masses", "method": {"name": "r²SCAN+rVV10 without spin–orbit coupling or phonons, as the bare bands' conductivity masses, averaged over each edge's carriers at 300 K", "program": "The DFT code and BoltzTraP2 26.3.1"}, "notes": ["A carrier's mass is the harmonic mean over directions.", "The distance to the next band is the least at one k-point, among the states within 0.1 eV of the edge.", "A density-of-states mass gives the effective density of states at 300 K, and can lie under the conductivity mass where a band isn't parabolic.", "Values are capped at 50 mₑ. A heavier mass is only rough, and the interpolation's noise can make it far too light.", "Coordinates of k are in the reciprocal axes of the conventional cell.", "The remaining notes are on the crystal's structure and ground state.", "The gap of a halide in r²SCAN+rVV10 is typically 25 to 35% too narrow, by our tests."], "caution": "Some of these results are doubtful; see the notes after them.", "values": {"electron_mass_mₑ": "over 50", "electron_masses_by_direction_mₑ": {"at 20° from the normal to the ab plane": "over 50", "along b": "over 50", "at 20° from a": "over 50"}, "electron_density_of_states_mass_mₑ": 41, "effective_density_of_conduction_states_at_300_K_per_cm3": 6.6e+21, "conduction_bottom_at": "Γ", "distance_to_the_next_conduction_band_eV": 0.17, "hole_mass_mₑ": 5.5, "hole_masses_by_direction_mₑ": {"at 21° from the normal to the ab plane": 3.4, "along b": 6.8, "at 2° from [10−1]": 10}, "hole_density_of_states_mass_mₑ": 15, "effective_density_of_valence_states_at_300_K_per_cm3": 1.4e+21, "valence_top_at": "near k = (0.31, 0, −0.42)", "distance_to_the_next_valence_band_eV": 0.0}, "structure": {"cell": {"a": 12.999, "b": 7.191, "c": 7.45, "beta": 126.02}, "sites": [["K", "4i", 0.241, 0, 0.7733], ["Ce", "2a", 0, 0, 0], ["Br", "4i", 0.2566, 0, 0.3504], ["Cl", "8j", 0.0485, 0.2519, 0.8051]], "relaxed_in": "r²SCAN+rVV10", "starting_structure": "a calculated one, made by putting other elements into a structure from the Materials Project or the Crystallography Open Database and relaxing it with the learned potential PET-OMat"}, "ground_state": {"method": "r²SCAN+rVV10", "program": "dft", "energy_above_hull_meV_per_atom": 31, "magnetic_order": "none"}, "notes_on_the_results": {"notes": ["The conduction band comes within 0.02 eV of its bottom at a point near k = (0.31, 0, −0.42) too.", "Electrons, whose edge lies at Γ: 20000 mₑ at 20° from the normal to the ab plane, 23000 along b and 99000 at 20° from a, with a harmonic mean of 29000. Their band comes within 0.02 eV of that edge at a point near k = (0.31, 0, −0.42), where the gap counts as direct. Their density-of-states mass, with all bands and valleys, is 41.2 mₑ. At the edge's own wavevector, the next band lies 0.20 eV higher. Among the states within 0.1 eV of the edge, that vertical distance falls to about 0.17 eV.", "HSE06 puts the conduction bottom at zone-boundary point k = (0, 0, 0.5), so the electrons' masses may differ from these.", "HSE06 puts the valence top near k = (0, 0.44, 0), so the holes' masses may differ from these.", "With spin–orbit coupling the conduction bottom is at a point near k = (0.87, 0.2, −0.07), so the electrons' masses may differ from these.", "The conduction band may be cerium's 4f, which r²SCAN misplaces."], "on_the_method": {"known_error": "We have no test on bands as narrow as its electrons' and holes', whose masses depend strongly on the functional, and whose real carriers often hop as small polarons."}}, "run_times": {"this_property": ["r²SCAN+rVV10 single point with band energies, 6 runs (9 atoms, 36 k-points): from 7 s (bands at 262 k-points) to 31 s (bands at 53 k-points) on 16 vCPUs, summing to 1.9 min.", "r²SCAN+rVV10 single point with band energies (9 atoms, 36 k-points, bands at 2 k-points): 10 s on 4 vCPUs (Intel Xeon).", "BoltzTraP2, band interpolation and Boltzmann transport (9 atoms, 13 bands, 625 irreducible k-points): 19 s on 4 vCPUs (AMD EPYC).", "Together these used 33 vCPU-minutes."]}}